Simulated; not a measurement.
{"formula": "CsCeHgBr6", "space_group": "P312", "property": "orbital make-up of the electronic states", "method": {"name": "r²SCAN+rVV10, with Löwdin's projections of the states", "program": "our DFT code", "known_error": "In our tests on 61 crystals, our DFT code and VASP agreed within 0.05 eV on a centre and 1 point on a share nine times in ten, but another choice of orbitals often changes a share by 10 to 60% of itself, and typically moves a centre by 0.1 eV, or by 0.3 for an early metal's d and 0.7 for a metal's p."}, "notes": ["Our DFT code projects the states on free atoms' orbitals, made orthogonal by Löwdin's method, and our own script averages over energy, so counts and shares are approximate.", "A shell's centre is the mean energy of the middle 80% of its filled states, over all its element's atoms, and its marks are the means around their 10% and 90% points. Its count includes its share of the bonds, so a formally empty shell has one too.", "Energies are from the valence-band top, and states are counted down to −12 eV, or −17 for Cs 5p, Ce 5d, Hg 5d and Br 4p. A shell may have gaps between its marks, so its centre is a mean and needn't be a level. Weight in a distant band can pull a mark far out, and the centre too.", "The shares of the highest filled and the lowest empty state are means over any states that are degenerate with them. Those within 0.3 eV can differ, since a flatter band nearby can outweigh that state.", "The rest of the states lies in shells that aren't named, such as most elements' outer s, or in no orbital, as between the atoms. At the lowest empty state it is so large that the named shells are a poor description. Most metals' empty p shells aren't projected on, so their neighbours' counts and shares take in part of that weight.", "The empty d shell of Cs isn't projected on, so the other atoms' shares take in part of that weight.", "The d shell of Ce is wide enough to take in part of the neighbours' states, so its weight in the filled states can be too high.", "The remaining notes are on the crystal's structure and ground state.", "r²SCAN leaves the 4f electron of trivalent Ce at the Fermi level, which can make an insulator a metal. A partly filled 4f shell has several states in r²SCAN, and a calculation can end in one that is up to 0.1 eV per atom above the lowest.", "Beside the open 4f shell of trivalent Ce, Eu or Yb, the gap in r²SCAN+rVV10 usually opens at the 4f levels, and was 4 to 8 times too narrow in our tests on five oxides.", "r²SCAN+rVV10 can choose the wrong magnetic order, or give one to a crystal that really has none."], "caution": "The crystal's structure or ground state is in some doubt; see the notes after the results.", "values": {"filled_shells": {"Cs 5p": {"electrons_per_atom": 6.0, "centre_eV": -8.33, "lower_mark_eV": -8.4, "upper_mark_eV": -8.2}, "Ce 5d": {"electrons_per_atom": 1.6, "centre_eV": null, "lower_mark_eV": null, "upper_mark_eV": -2.7}, "Ce 4f": {"electrons_per_atom": 1.2, "centre_eV": -0.28, "lower_mark_eV": -2.6, "upper_mark_eV": 0.0}, "Hg 5d": {"electrons_per_atom": 10.0, "centre_eV": -7.08, "lower_mark_eV": -7.3, "upper_mark_eV": -6.1}, "Br 4p": {"electrons_per_atom": 5.5, "centre_eV": -2.99, "lower_mark_eV": -4.3, "upper_mark_eV": -2.1}}, "shares_within_0.3_eV_of_the_valence_band_top_percent": {"Ce 4f": 100}, "shares_within_0.3_eV_of_the_conduction_band_bottom_percent": {"Ce 4f": 36, "Br 4p": 17, "Ce 5d": 7, "the rest": 39}, "shares_of_the_highest_filled_state_percent": {"Ce 4f": 100}, "shares_of_the_lowest_empty_state_percent": {"Br 4p": 23, "Ce 5d": 12, "Ce 4f": 2, "the rest": 63}, "other_spins_edge_below_the_valence_band_top_eV": 1.85, "other_spins_edge_above_the_conduction_band_bottom_eV": 0.03, "top_and_bottom_have_opposite_spins": false}, "structure": {"cell": {"a": 7.383, "c": 7.826}, "sites": [["Cs", "1a", 0, 0, 0], ["Ce", "1d", "1/3", "2/3", 0.5], ["Hg", "1f", "2/3", "1/3", 0.5], ["Br", "6l", 0.3809, 0.0097, 0.7163]], "relaxed_in": "r²SCAN+rVV10", "starting_structure": "a calculated one from the Alexandria database"}, "ground_state": {"method": "r²SCAN+rVV10", "program": "our DFT code", "energy_above_hull_meV_per_atom": 78, "magnetic_order": "ferromagnetic", "kind_of_order_is_decided_in_this_method": false}, "notes_on_the_results": {"notes": ["Part of Ce 5d lies far down, among the s bands, which pull its lower mark down to −15.1 eV, and can pull its centre too, which comes out at −4.70 eV, so neither is given as a value.", "The highest energy at which Cs 5p holds most of the states is −8.27 eV, and the next band begins 1.00 eV above that.", "These states are calculated without spin–orbit coupling, which would split Br 4p, Ce 4f, Cs 5p and Hg 5d.", "The remaining notes are on the crystal's structure and ground state.", "The magnetic order is undecided, since the lowest states are too close to rank with confidence. The spins lie 7.4 Å or more apart and hardly couple, so they would be paramagnetic at all but the lowest temperatures."]}, "run_times": {"this_property": ["Our DFT code, r²SCAN+rVV10 single point with density of states (9 atoms, 100 k-points, 567-point k-mesh for the density of states, spin-polarised): 1.9 min on 16 vCPUs (Intel Xeon)."]}}